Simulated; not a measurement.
{"formula": "Cu2MnGeTe2S2", "space_group": "Fmm2", "property": "effective masses", "method": {"name": "r²SCAN without spin–orbit coupling or phonons, as the bare bands' conductivity masses, averaged over each edge's carriers at 300 K", "program": "The DFT code and BoltzTraP2 26.3.1", "known_error": "We have no test on magnets, whose masses depend strongly on the functional."}, "notes": ["A carrier's mass is the harmonic mean over directions.", "The distance to the next band is the least at one k-point, among the states within 0.1 eV of the edge.", "The masses are averaged over magnetic domains.", "The moments are held in their order, which a real crystal may have lost at 300 K. Another order, even of nearly the same energy, can halve or double a heavy mass.", "The remaining notes are on the crystal's structure and ground state.", "r²SCAN can choose the wrong magnetic order, or give one to a crystal that really has none."], "caution": "Some of these results are doubtful; see the notes after them.", "structure": {"cell": {"a": 8.095, "b": 8.122, "c": 11.183}, "sites": [["Cu", "8b", 0.25, 0.25, 0], ["Mn", "4a", 0, 0, 0.1909], ["Ge", "4a", 0, 0, 0.7198], ["Te", "8c", 0, 0.246, 0.3574], ["S", "8d", 0.2284, 0, 0.5955]], "relaxed_in": "r²SCAN", "starting_structure": "a calculated one from the Open Quantum Materials Database"}, "values": {"electron_mass_mₑ": 0.53, "electron_masses_by_direction_mₑ": {"along b": 0.29, "along c": 0.7, "along a": 1.2}, "electron_density_of_states_mass_mₑ": 0.81, "effective_density_of_conduction_states_at_300_K_per_cm3": 1.8e+19, "distance_to_the_next_conduction_band_of_its_spin_eV": 0.55, "hole_mass_mₑ": 0.58, "hole_masses_by_direction_mₑ": {"along a": 0.23, "along b": 2.1, "along c": 2.5}, "hole_density_of_states_mass_mₑ": 1.0, "effective_density_of_valence_states_at_300_K_per_cm3": 2.7e+19, "distance_to_the_next_valence_band_of_its_spin_eV": 0.16}, "ground_state": {"method": "r²SCAN", "program": "dft", "energy_above_hull_meV_per_atom": 84, "magnetic_order": "antiferromagnetic"}, "notes_on_the_results": {"notes": ["The gap of these bands, 0.47 eV, is well under HSE06's, 0.98, but HSE06 can overstate the gaps of such compounds, so either may be the nearer.", "The real crystal may be a metal, without these band edges.", "The magnetic cell is twice as large as the crystal's primitive cell. That folds the bands, so the next band can be the same one, brought from another wavevector.", "The remaining notes are on the crystal's structure and ground state.", "Without a U, the gap in r²SCAN of a compound with moments on an open d shell can be several times too narrow."]}, "run_times": {"this_property": ["r²SCAN single point with band energies, 5 runs (16 atoms, 128 k-points, spin-polarised): from 61 s (bands at 71 k-points) to 2.9 min (bands at 320 k-points) on 16 vCPUs (AMD EPYC), summing to 11 min.", "BoltzTraP2, band interpolation and Boltzmann transport (16 atoms, 10 bands, 582 irreducible k-points): 7 s on 4 vCPUs (AMD EPYC).", "Together these used 3.0 vCPU-hours."]}}